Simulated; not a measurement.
{"formula": "C8H10Cl2O4Pb2", "space_group": "P2_1/c", "property": "spin–orbit splittings at the band edges", "method": {"name": "r²SCAN with spin–orbit coupling", "program": "dft", "known_error": "In our tests on 11 semiconductors with no atom heavier than tellurium, r²SCAN's split-off energies were typically 5% under the measured ones (in Carrier and Wei, arXiv:cond-mat/0403409), while its gaps are usually too narrow, and its spin splittings have had only one test against measurement (Sakano et al., arXiv:1205.3005)."}, "notes": ["The bands, and so the gap, were made self-consistent with spin–orbit coupling, with no atom moved.", "The crystal has an inversion, which with time reversal keeps every level twofold, so no band's spins are split.", "The remaining notes are on the crystal's structure and ground state.", "The gap in r²SCAN+rVV10 is typically 20 to 30% too narrow, by our tests.", "With spin–orbit coupling a gap in r²SCAN+rVV10 is usually too narrow, so it needn't be nearer the real one than the gap without."], "structure": {"cell": {"a": 9.737, "b": 8.886, "c": 6.57, "beta": 96.23}, "sites": [["Pb", "4e", 0.0629, 0.1234, 0.2559], ["H", "4e", 0.2901, 0.579, 0.6533], ["H", "4e", 0.3567, 0.6049, 0.3072], ["H", "4e", 0.3726, 0.099, 0.1817], ["H", "4e", 0.4801, 0.0995, 0.6444], ["H", "4e", 0.4897, 0.2053, 0.8715], ["C", "4e", 0.2294, 0.0841, 0.7961], ["C", "4e", 0.3632, 0.0079, 0.8776], ["C", "4e", 0.3765, 0.5123, 0.6101], ["C", "4e", 0.4888, 0.0901, 0.8111], ["O", "4e", 0.1212, 0.0637, 0.8892], ["O", "4e", 0.226, 0.1673, 0.6409], ["Cl", "4e", 0.1353, 0.679, 0.9631]], "relaxed_in": "r²SCAN+rVV10", "starting_structure": "a measured one from the Crystallography Open Database"}, "values": {"r²SCAN_gap_without_the_coupling_eV": 4.17, "r²SCAN_gap_with_the_coupling_eV": 3.58, "valence_top_at": "Γ", "conduction_bottom_at": "Γ", "valence_spin_splitting_meV": 0, "valence_spin_splitting_coefficient_α_eV_Å": 0, "conduction_spin_splitting_meV": 0, "conduction_spin_splitting_coefficient_α_eV_Å": 0}, "ground_state": {"method": "r²SCAN+rVV10", "program": "dft", "energy_above_hull_meV_per_atom": 88, "magnetic_order": "none"}, "notes_on_the_results": {"notes": ["Without the coupling, neither edge is a threefold level that lies clear of the other bands, so no split-off energy is given."]}, "run_times": {"this_property": ["r²SCAN single point (52 atoms, 16 k-points): 20 s on 4 vCPUs (AMD EPYC).", "r²SCAN single point (52 atoms, 72 k-points): 17 s on 16 vCPUs (AMD EPYC).", "r²SCAN single point with band energies, 2 runs (52 atoms, 16 k-points): 10 s (bands at 12 k-points) and 18 s (bands at 56 k-points) on 16 vCPUs (AMD EPYC).", "r²SCAN+SOC single point with band energies (52 atoms, 16 k-points, with a search for the band edges over many further k-points): 34 s on 16 vCPUs (AMD EPYC).", "Together these used 22 vCPU-minutes."]}}